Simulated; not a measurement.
{"formula": "ZnInGaTe2S2", "space_group": "C2", "property": "relaxed structure and formation energy", "method": {"name": "r²SCAN+rVV10", "program": "dft"}, "notes": ["A learned potential took the relaxation's first steps, and DFT finished it. No distortion of lower symmetry was looked for, except any that an order of spins or orbitals brings, so the crystal may be unstable against one.", "The values with spin–orbit coupling rest on a further run, with no atom moved. All the others leave it out.", "The hull is built from a list of measured and predicted phases of these elements, in the same method. Most of those were relaxed by a learned potential and then loosely by DFT, which in a few left the potential's cell as it was.", "Our list of phases has no other structure of this formula, so none was compared.", "The gap in r²SCAN+rVV10 is typically 20 to 30% too narrow, by our tests."], "values": {"formation_energy_eV_per_atom": -0.621, "energy_above_hull_meV_per_atom": 62, "cohesive_energy_eV_per_atom": 3.27, "band_gap_eV": 1.35, "gap_is_direct": false, "least_direct_gap_eV": 1.37, "density_g_per_cm3": 4.98, "volume_Å3_per_atom": 27.14, "magnetic_order": "none", "formation_energy_with_spin_orbit_eV_per_atom": -0.617, "band_gap_with_spin_orbit_eV": 1.26, "least_direct_gap_with_spin_orbit_eV": 1.28, "dimensions_of_bonding": 3, "is_polar": true, "nearest_neighbours_Å": {"Ga–S": 2.31, "Zn–S": 2.36, "In–S": 2.52, "Ga–Te": 2.59}, "neighbours": {"Zn": "2 S at 2.36 Å (112° apart) and 2 Te at 2.64 Å [ZnS₂Te₂ tetrahedron, angles 101 to 117°]", "In": "2 S at 2.52 Å and 2 Te at 2.77 Å [InS₂Te₂ tetrahedron, angles 103 to 115°]", "Ga": "2 S at 2.31 Å (122° apart) and 2 Te at 2.59 Å [GaS₂Te₂ tetrahedron, angles 104 to 122°]", "Te": "1 Ga at 2.59 Å, 1 Zn at 2.64 Å and 1 In at 2.77 Å", "S": "1 Ga at 2.31 Å, 1 Zn at 2.36 Å and 1 In at 2.52 Å"}, "shortest_distances_of_other_pairs_Å": {"Zn–Ga": 3.83, "In–Ga": 3.88}, "lowest_mixture_of_other_formulas": [{"formula": "ZnGa2S4", "space_group": "I-4", "share_of_atoms": 0.5, "formation_energy_eV_per_atom": -0.893, "structure_is_from": "the Materials Project"}, {"formula": "ZnIn2Te4", "space_group": "I-4", "share_of_atoms": 0.5, "formation_energy_eV_per_atom": -0.473, "structure_is_from": "the Materials Project"}], "energy_above_that_mixture_meV_per_atom": 62}, "structure": {"cell": {"a": 8.082, "b": 10.972, "c": 5.886, "beta": 133.28}, "sites": [["Zn", "2a", 0, 0, 0], ["In", "2a", 0, 0.5076, 0], ["Ga", "2b", 0, 0.7772, 0.5], ["Te", "4c", 0.2146, 0.1536, 0.4738], ["S", "4c", 0.2259, 0.8799, 0.9693]], "relaxed_in": "r²SCAN+rVV10", "before_relaxation": {"source": "a calculated one from the Open Quantum Materials Database", "space_group": "C2", "cell": {"a": 8.139, "b": 11.18, "c": 5.922, "beta": 133.27}, "sites": [["Zn", "2a", 0, 0, 0], ["In", "2a", 0, 0.5059, 0], ["Ga", "2b", 0, 0.7756, 0.5], ["Te", "4c", 0.2128, 0.1527, 0.4753], ["S", "4c", 0.2269, 0.8781, 0.9714]]}}, "notes_on_the_results": {"notes": ["Through its 2 Te and 2 S, Zn shares corners with 4 In and 4 Ga. Through its 2 Te and 2 S, In shares corners with 4 Zn and 4 Ga. Through its 2 Te and 2 S, Ga shares corners with 4 Zn and 4 In.", "The formation energy is relative to hcp Zn, fcc In, α-Ga, trigonal Te and orthorhombic S₈.", "No moments survive from a start with parallel spins.", "The band gap is indirect, from Γ to the zone-boundary point k = (1, 0, −0.5). The least direct gap lies at Γ. Here k is in the reciprocal axes of the conventional cell."], "on_the_method": {"known_error": "On compounds with a large volume per atom in our tests, it missed measured formation enthalpies by 0.06 eV per atom and volumes by 1.7% on average. Its competing phases and elements may have used any of our builds. Put on one zero, their energies agreed within 0.13 meV per atom in nine of ten, but about one magnetic run in fifty ended in another state."}}, "run_times": {"relaxation_and_ground_state": ["The learned potential PET-MAD, first guess at the structure, which DFT may not use (7 atoms): 13 s on 4 vCPUs (AMD EPYC).", "r²SCAN+rVV10 single point, 3 runs (7 atoms): from 7 s (32 k-points) to 18 s (200 k-points) on 4 vCPUs (AMD EPYC), summing to 42 s.", "r²SCAN+rVV10 relaxation (7 atoms, 48 k-points, 7 steps): 30 s on 4 vCPUs (AMD EPYC).", "r²SCAN+rVV10 single point with band energies (7 atoms, 60 k-points, bands at 104 k-points): 8 s on 16 vCPUs (AMD EPYC).", "r²SCAN+rVV10 single point with band energies (7 atoms, 60 k-points, bands at 10 k-points): 11 s on 4 vCPUs (AMD EPYC).", "r²SCAN+rVV10+SOC single point with band energies (7 atoms, 32 k-points, bands at 9 k-points): 6 s on 16 vCPUs (AMD EPYC).", "Together these used 10 vCPU-minutes."]}}